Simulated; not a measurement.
{"film": "amorphous In–Ga–Zn oxide (In:Ga:Zn = 2:1:3)", "defect": "one H in an oxygen vacancy", "method": "Plane-wave PAW DFT in VASP 6.6.1, with the potentials In_d, Ga_d_GW, Zn, O and H, at 450 eV, in a periodic amorphous cell of about 72 metal atoms, made self-consistent at the one k-point (¼, ¼, ¼). Each run begins with a rough one in PBEsol, which in a charged cell gives a BRMIX warning, as it starts from neutral atoms. Every run is a single point at a structure that r²SCAN relaxed in our DFT code, in a cell that a learned potential had quenched. A defect's structure is a minimum from a search about one site. It needn't be the lowest there, nor its charge the stable one. The cell has one defect for about 100 O, and a uniform background cancels any charge. Its O are matched to the perfect film's by the least movement, which also names any vacant site, and a distance from the defect is from the nearest of that site and its H. r²SCAN and LAK are meta-GGAs, and HSE06 is a screened hybrid. A quadrupole coupling, as NMR sees it, is C_Q = eQV_zz/h, where V_zz is the largest principal value in size of the electric field gradient at the nucleus, with the atoms at rest and no spin. η is that tensor's asymmetry, from 0 to 1, and near 1 the sign of C_Q means little. Q is 2.85783 for ²H, −25.58 for ¹⁷O, 772 for ¹¹⁵In, 107 for ⁷¹Ga and 122 for ⁶⁷Zn, in mb (Pyykkö, Mol. Phys. 116, 1328, 2018), the last good to 8%. The cores are frozen, so their polarisation is left out. The atoms described are any H, any hydroxyl's O, the nearest metal to any H on metal and, where electrons are trapped, the nearby metal or pair of metals whose spheres gain most s electrons in r²SCAN. Beside an H, those must also match the metals that hold the electrons in our DFT code. If that leaves no O or no metal, the most changed one is added, which is that within 4 Å whose 1s level the defect moves most, up or down. In, Ga and Zn count as bonded to O within 2.65, 2.35 and 2.5 Å, and to H within 2.45, 2.2 and 2.25, and H to O within 1.3.", "film's_making": "The film is modelled by 7 cubic, periodic and stoichiometric cells of 162 atoms, with no surface and no hydrogen of their own. A learned potential cooled each from a melt, at 10 K/ps from 1,900 to 700 K, at no pressure. 3 more of this film's cells were dropped for beginning to crystallise. r²SCAN relaxed the cells to zero pressure, though a cube keeps a shear stress of about 1 GPa, and aged them: it put a vacancy (neutral, and +2) or a proton at each O, or a hydride beside each metal atom, relaxed, undid that and relaxed again, and kept any form that was over 0.04 eV lower with no O–O or metal–metal bond. A wider search can still find lower ones. A sputtered or ALD film isn't made so, and its structure may differ.", "known_errors": "Against PySCF's r²SCAN with all electrons in 11 small molecules, the gradients at In, Ga and Zn were on average 10 to 12% too small with the usual potentials, and 2 to 4% with semicore ones, which free the next s and p shells. With either they were about 4% too small at O, and 3% too large at H. In four cells of amorphous InGaZnO₄, semicore potentials raised In's by 10%, Ga's by 9% and Zn's by 4%. No value here is corrected for that. In five defects' cells with the usual potentials, a cutoff of 600 eV or four k-points moved an element's in r²SCAN by under 1% on average. No larger cell was tried, and no second code has repeated a film.", "lab_check": "Against seven measured couplings of Zn, Ga and O in crystalline oxides and hydroxides, r²SCAN's median miss was 20%, which misses our bar of 15%, LAK's 20% and HSE06's 18%. r²SCAN's were 20 to 26% too small at three Ga, 43% at the one Zn, and up to 17% too large at three O. With semicore potentials, which we tried afterwards, its median miss was 18%. We found none at In or H, or in a film.", "series": "Quadrupole couplings: single H atoms in oxygen vacancies in amorphous In–Ga–Zn oxide (In:Ga:Zn = 2:1:3)", "cell": {"name": "cell 3, site 121", "atoms_with_no_defect": "In24 Ga12 Zn36 O90", "side_Å": 12.69, "film's_density_g/cm³": 6.06}, "charge": "−1", "hydrogen_is": "H on metal", "metals_about_the_vacant_site_in_the_perfect_film": "In2Zn2", "atoms_within_4_Å_of_the_defect_or_described_below,_by_their_numbers_in_this_cell,_xyz_in_Å": "the vacant site: 0.20 0.01 0.17; H 161: 0.00 0.00 0.00; Zn 58: -0.33 -1.67 -0.05; Zn 41: 0.60 0.95 -1.40; In 5: 2.49 -0.46 0.54; O 123: 2.11 -0.34 -1.66; O 122: 1.46 -2.35 0.63; O 119: 1.09 2.64 -0.59; O 125: -2.07 -2.02 0.69; In 22: -2.25 0.62 1.94; O 143: -0.69 1.23 -2.79; O 151: -3.10 0.46 -0.12; O 121: 0.17 -2.71 -1.59; Zn 69: -2.42 1.23 -1.83; O 85: 1.94 2.09 2.05; O 124: -1.22 2.53 1.80; O 89: 2.46 -0.64 2.64; O 81: -0.93 -0.22 3.38; O 118: -2.35 -1.40 -2.23; Ga 29: -3.22 -1.34 -0.61; Zn 42: 1.50 -1.75 -2.79; O 108: 3.78 1.12 -0.27; In 3: -0.70 3.80 -0.01; O 139: -2.36 3.02 -0.98; In 8: -4.91 -0.51 2.91", "about_this_form": ["This form is a minimum in r²SCAN, but not in HSE06. Relaxing it in HSE06 in our DFT code led to another structure, with a move of 0.6 Å. All values here, HSE06's included, are at r²SCAN's structure.", "In r²SCAN this form's highest filled level lies over the conduction edge or within 0.3 eV of it, so in a larger cell the band may take its electrons.", "Its H is bonded as at charge +1, and metals nearby trap the two further electrons. Except in Ga-rich films with no In, such forms nearly always lie over their site's form at +1 in HSE06, even with the Fermi level at the conduction edge."], "nuclei": [{"nucleus": "²H of atom 161", "is": "an H on metal", "neighbours_(and_how_many_O_each_metal_has)": "Zn at 1.70 Å (3 O), Zn at 1.80 Å (3 O); nearest O at 2.71 and 2.83 Å", "C_Q_MHz": {"r²SCAN": 0.045, "LAK": 0.047, "HSE06": 0.048}, "η": {"r²SCAN": 0.27, "LAK": 0.26, "HSE06": 0.27}}, {"nucleus": "¹⁷O of atom 151", "is": "the most changed O within 4 Å", "neighbours_(and_how_many_O_each_metal_has)": "Ga at 1.87 Å (4 O), Zn at 2.00 Å (4 O), Zn at 2.01 Å (4 O), In at 2.23 Å (3 O)", "from_the_defect_Å": 3.14, "in_the_perfect_film": "Ga at 1.91 Å (4 O), Zn at 2.00 Å (4 O), Zn at 2.11 Å (4 O), In at 2.17 Å (4 O)", "moved_from_there_Å": 0.23, "in_the_perfect_film_in_r²SCAN": {"C_Q_MHz": -2.53, "η": 0.95}, "C_Q_MHz": {"r²SCAN": -2.26, "LAK": -2.18, "HSE06": -2.39}, "η": {"r²SCAN": 0.62, "LAK": 0.56, "HSE06": 0.59}}, {"nucleus": "⁶⁷Zn of atom 58", "is": "the nearest metal to an H on metal", "neighbours": "O at 1.92, 1.92 and 2.03 Å; H at 1.70 Å; nearest metal Ga at 2.96 Å", "from_the_defect_Å": 1.7, "in_the_perfect_film": "O at 1.90, 1.92, 1.98 and 2.03 Å; nearest metal Ga at 2.96 Å", "moved_from_there_Å": 0.22, "in_the_perfect_film_in_r²SCAN": {"C_Q_MHz": 26.5, "η": 0.55}, "C_Q_MHz": {"r²SCAN": 22.8, "LAK": 23.2, "HSE06": 23.3}, "η": {"r²SCAN": 0.63, "LAK": 0.61, "HSE06": 0.63}}, {"nucleus": "¹¹⁵In of atom 22", "is": "a metal with a share of the trapped electrons", "neighbours": "O at 2.12, 2.18 and 2.23 Å; nearest metal In at 3.05 Å", "from_the_defect_Å": 3.04, "in_the_perfect_film": "O at 2.04, 2.07, 2.07 and 2.17 Å; nearest metal Zn at 3.10 Å", "moved_from_there_Å": 1.06, "s_electrons_gained_in_r²SCAN": 0.14, "in_the_perfect_film_in_r²SCAN": {"C_Q_MHz": 184, "η": 0.59}, "C_Q_MHz": {"r²SCAN": 323, "LAK": 323, "HSE06": 338}, "η": {"r²SCAN": 0.34, "LAK": 0.34, "HSE06": 0.35}}, {"nucleus": "¹¹⁵In of atom 8", "is": "a metal with a share of the trapped electrons", "neighbours": "O at 2.21, 2.22, 2.23, 2.27 and 2.46 Å; nearest metal Ga at 3.02 Å", "from_the_defect_Å": 5.73, "in_the_perfect_film": "O at 2.06, 2.10, 2.13, 2.22 and 2.37 Å; nearest metal Ga at 2.94 Å", "moved_from_there_Å": 0.45, "s_electrons_gained_in_r²SCAN": 0.07, "in_the_perfect_film_in_r²SCAN": {"C_Q_MHz": 195, "η": 0.4}, "C_Q_MHz": {"r²SCAN": 161, "LAK": 165, "HSE06": 176}, "η": {"r²SCAN": 0.05, "LAK": 0.17, "HSE06": 0.08}}], "other_atoms_within_4_Å": {"columns": "the atom (and its neighbours), its distance from the defect in Å, C_Q in MHz in the perfect film in r²SCAN, the same here in r²SCAN, LAK and HSE06, and η here in r²SCAN", "rows": ["Zn 41 (3 O and 1 H, was 4 O) 1.80 17.4 21.1 21.4 21.4 0.16", "In 5 (5 O, was 6 O) 2.36 152 199 197 -210 1.00", "O 123 (In2Zn2) 2.66 1.07 -1.64 -1.58 -1.72 0.57", "O 122 (In2GaZn) 2.71 -1.70 -2.48 -2.33 -2.63 0.50", "O 119 (In2GaZn) 2.88 1.67 2.21 2.12 2.26 0.39", "O 125 (GaZn2) 2.97 4.27 4.83 4.59 5.01 0.20", "O 143 (InZn3) 3.13 -1.65 -1.87 -1.71 -2.02 0.89", "O 121 (InZn3) 3.15 1.71 -2.06 -1.95 -2.21 0.74", "Zn 69 (4 O) 3.27 22.0 21.9 22.3 22.1 0.15", "O 85 (InGaZn) 3.30 3.37 3.01 2.78 3.17 0.55", "O 124 (In2Zn2) 3.33 3.20 3.57 3.31 3.76 0.70", "O 89 (In2Zn) 3.40 4.57 5.54 5.37 5.65 0.51", "O 81 (In3) 3.41 5.09 4.60 4.13 4.89 0.60", "O 118 (Ga2Zn) 3.53 -4.29 -4.02 -3.85 -4.17 0.73", "Ga 29 (4 O) 3.54 13.5 8.6 8.5 8.7 0.73", "Zn 42 (4 O) 3.62 20.6 19.8 20.3 20.4 0.70", "O 108 (In3Zn) 3.77 2.18 2.65 2.53 2.77 0.17", "In 3 (6 O) 3.86 140 166 166 175 0.91", "O 139 (In2Zn) 3.96 4.32 4.26 3.99 4.48 0.80"]}, "run_times": ["r²SCAN ground state, with core levels and field gradients, in VASP, 2 runs (162 atoms): 614 to 637 s each on 16 vCPUs (AMD EPYC, Intel Xeon).", "LAK ground state, with core levels and field gradients, in VASP (162 atoms): 928 s on 16 vCPUs (AMD EPYC).", "HSE06 ground state, with core levels and field gradients, in VASP (162 atoms): 2,976 s on 16 vCPUs (Intel Xeon)."]}